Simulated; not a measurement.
{"formula": "Mg5Ag6Au", "space_group": "Immm", "property": "a calculation that gave no result", "of": {"calculation": "a search for hops in a learned potential", "settings": {"ion": "Ag", "by": "vacancy"}}, "method": {"name": "a search for hops in a learned potential, for the crystal as relaxed in r²SCAN", "program": "UPET 0.3.1, and the DFT code"}, "structure": {"cell": {"a": 4.517, "b": 6.96, "c": 13.526}, "sites": [["Mg", "2a", 0, 0, 0], ["Mg", "4i", 0, 0, 0.3425], ["Mg", "4j", 0.5, 0, 0.1709], ["Ag", "4h", 0, 0.2642, 0.5], ["Ag", "8l", 0, 0.2434, 0.168], ["Au", "2d", 0.5, 0, 0.5]], "relaxed_in": "r²SCAN", "starting_structure": "a calculated one from the Alexandria database"}, "ground_state": {"method": "r²SCAN", "program": "dft", "energy_above_hull_meV_per_atom": 56, "magnetic_order": "none"}, "notes_on_the_results": {"notes": ["No barrier is given for Ag by vacancies, since the lowest path that was found between Ag's own sites needs a hop of 3.17 Å, while Mg's lie 2.79 Å from them, so that a cycle of jumps through those, which isn't tried, may be lower. So DFT had no sound path to calculate. The search ran in the learned potential PET-MAD, in a supercell of 96 atoms that repeats every 11.4 Å, with the crystal's lattice held. The vacancy and its saddles were then relaxed again in a cell of 288 atoms (17.7 Å), whose energies are given. In PET-MAD the perfect supercell is slightly unstable: relaxed from small random shifts, its atoms end up to 0.24 Å from their sites, and its energy falls by 0.3 meV per atom, or 0.03 eV in all. The hops are those of the distorted supercell, with one of each kind standing for the rest. The vacancy is lowest at Ag1. It is 0.23 eV higher at Ag2. Energies are counted from the vacancy's lowest form. The vacancy's lowest hops are one from Ag2 to Ag2, of 3.17 Å, with its saddle at 1.37 eV; one from Ag1 to Ag2, of 3.20 Å, at 1.45 eV; one from Ag1 to Ag1, of 4.52 Å along a, at 1.53 eV; one from Ag1 to Ag1, of 3.28 Å along b, at 1.59 eV; one from Ag1 to Ag1, of 3.68 Å along b, at 1.60 eV. Of 12 candidate hops, 7 were followed to a saddle. As the potential relaxes them, without DFT, the hops that it followed to a saddle cross the crystal along a at 1.37 eV, which fails a check and may be far off. That figure doesn't count as a value. Every barrier, place, length and energy here, but the perfect crystal's, comes from structures that the learned potential relaxed and DFT didn't. Within one search, any second potential only recalculates the energies, with no atom moved, and its figures aren't given here."]}, "run_times": {"this_calculation": ["The learned potential PET-MAD, relaxations and nudged elastic bands for a vacancy's hops, then single points of the smaller cell in PET-OMat (95 atoms, at least 7 paths, minima and saddles relaxed again with 287 atoms): 25 min on 16 vCPUs (AMD EPYC)."]}}